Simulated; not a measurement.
{"formula": "ZnBeGe2N4", "space_group": "I-4", "property": "doping limits", "method": {"name": "r²SCAN supercells of the charged native defects, at one k-point, corrected for their size, and set against HSE06's band edges", "program": "VASP 6.6.1, with our DFT code for the band edges and the permittivity, and pydefect 0.10.1 for the correction", "known_error": "Where two crystals' limits differed by 0.75 eV or more, the one with the lower value had reached the higher measured carrier density in 26 of 26 p-type pairs, mostly against three oxides, and 36 of 47 n-type ones, and in wide gaps the limits can be too hopeful by 0.7 eV or more."}, "notes": ["The limits are from vacancies of Zn, Be, Ge and N; interstitial Zn, Be, Ge and N; the antisites N on Zn, N on Be, N on Ge, Zn on N, Be on N, Ge on N, Ge on Zn, Ge on Be, Zn on Ge and Be on Ge. Net charges are in brackets, with any spin. With its electrons paired, each is taken at its usual charges, or, if it has none, at growing charges of both signs, up to one that is too great for it, and beyond 4 only as far as its ions' full charges lead. Unpaired electrons are tried where one of those states has a level for them. A listed state needn't be the defect's stable one anywhere in the gap, and at a high charge may include carriers that the host traps beside it. The supercell has 80 atoms, and its images lie 9.7 Å apart. There, at one mean-value k-point, away from Γ, VASP relaxed 160 defect structures with PBEsol, and then, with r²SCAN, each defect's best at each charge that it held. A relaxation stops, often at its first step in the second functional, once it is predicted to gain under 4 meV more in the first or 8 meV in the second, and that gain is counted. One that runs out of steps may have up to 50 meV left. The size correction (after Kumagai and Oba) uses a static permittivity of 9.7 to 9.8 by axis.", "A limit is the Fermi level at which the first of these native defects costs nothing, and says nothing of whether a dopant dissolves or is shallow.", "The remaining notes are on the crystal's structure and ground state.", "The gap in r²SCAN is typically 20 to 30% too narrow, by our tests."], "caution": "Some of these results are doubtful; see the notes after them.", "values": {"host_band_gap_eV": 3.83, "p_type_limit_above_valence_band_eV": 1.4, "n_type_limit_below_conduction_band_eV": 0.71, "growth_for_these_limits": "the one that needs the least gas"}, "structure": {"cell": {"a": 4.352, "c": 8.648}, "sites": [["Zn", "2a", 0, 0, 0], ["Be", "2c", 0, 0.5, 0.25], ["Ge", "2b", 0, 0, 0.5], ["Ge", "2d", 0, 0.5, 0.75], ["N", "8g", 0.2286, 0.2429, 0.3658]], "relaxed_in": "r²SCAN", "starting_structure": "a calculated one from the Open Quantum Materials Database"}, "ground_state": {"method": "r²SCAN", "program": "our DFT code", "energy_above_hull_meV_per_atom": 38, "magnetic_order": "none"}, "notes_on_the_results": {"notes": ["Aligned by the mean electrostatic potential, HSE06's valence-band top lies 0.63 eV below r²SCAN's, and its conduction-band bottom 0.23 eV above r²SCAN's, whose gap is 2.96 eV with the supercell's settings. The chemical potentials are bounded by the crystal's competing phases, calculated in our DFT code with r²SCAN at 0 K, and by N₂ at 1000 K and 1 bar, with free energies from CODATA and the NIST-JANAF tables. Any lower form of its own formula is ignored. These energies put the crystal 38 meV per atom above its competing phases of other formulas, so it is taken as level with them, which narrows the chemical potentials' range or fixes them.", "p-type limit: 1.40 eV, counted from the valence-band top into the gap. With the Fermi level there, Ge on Zn (2+) costs nothing. This is with chemical potentials, counted from the elements at 0 K, of 0.00 eV for Zn, −1.71 eV for Be, 0.00 eV for Ge and −0.67 eV for N, in equilibrium with elemental Ge, elemental Zn, solid BeGeN₂ from the Materials Project and solid ZnGeN₂ from the Materials Project. By these energies the crystal can't form from N₂ at 1000 K and 1 bar (−1.03 eV for N), so the growth that needs the least of that gas is taken, whether or not it is the best. For p-type doping it is usually the worst.", "In that growth, with the Fermi level at the valence-band top, the formation energies, in the order in which the donors would pin it, are −2.81 eV for Ge on Zn (2+), −2.47 eV for Ge on Be (2+), −1.29 eV for interstitial Be (2+), −0.28 eV for the N vacancy (+), −0.24 eV for Be on N (3+), 0.02 eV for Ge on N (5+), 0.34 eV for Ge on N (4+, spin 1/2), 0.43 eV for Zn on N (3+), 2.18 eV for interstitial Ge (4+), 1.15 eV for Be on N (2+, spin 1/2), 1.22 eV for interstitial Zn (2+), 1.83 eV for interstitial Ge (3+, spin 1/2), 1.53 eV for Zn on N (2+, spin 1/2), 2.45 eV for Ge on N (3+), 3.11 eV for interstitial N (3+), 1.20 eV for Ge on Be (+, spin 1/2), 2.89 eV for Ge on N (2+, spin 1/2), 3.05 eV for interstitial N (2+, spin 1/2), 4.98 eV for N on Zn (3+), 5.47 eV for N on Be (3+), 3.67 eV for interstitial Ge (2+), 4.89 eV for N on Zn (2+, spin 1/2), 5.46 eV for N on Be (2+, spin 1/2), 3.09 eV for Be on N (+), 3.20 eV for Zn on N (+), 3.73 eV for Ge on N (+), 4.02 eV for interstitial N (+), 5.03 eV for interstitial Zn (+, spin 1/2), 5.53 eV for N on Ge (+), 5.92 eV for N on Zn (+, spin 1), 6.40 eV for N on Be (+, spin 1) and 6.69 eV for interstitial Ge (+, spin 1/2). Where a defect costs more at a greater charge, by these energies it never takes that charge with the Fermi level in the gap. Ge on Zn (2+) has 4 N at 1.88 Å, where Zn had 4 N at 2.00 Å.", "n-type limit: 0.71 eV, counted from the conduction-band bottom into the gap. With the Fermi level there, Zn on Ge (2−) costs nothing. This is in the same growth.", "In that growth, with the Fermi level at the conduction-band bottom, the formation energies, in the order in which the acceptors would pin it, are −1.41 eV for Zn on Ge (2−), −1.35 eV for Be on Ge (2−), 0.53 eV for the Zn vacancy (2−), 0.80 eV for the Be vacancy (2−), 2.41 eV for the Ge vacancy (4−), 0.75 eV for Zn on Ge (−, spin 1/2), 0.83 eV for Be on Ge (−, spin 1/2), 2.95 eV for the Ge vacancy (3−, spin 1/2), 1.66 eV for the N vacancy (−), 9.16 eV for N on Be (5−), 9.32 eV for N on Zn (5−), 9.59 eV for N on Ge (5−), 7.72 eV for N on Zn (4−, spin 1/2), 7.87 eV for N on Ge (4−, spin 1/2), 7.92 eV for N on Be (4−, spin 1/2), 5.95 eV for N on Zn (3−), 5.98 eV for Ge on N (3−), 6.31 eV for interstitial N (3−), 6.31 eV for N on Ge (3−), 6.71 eV for Be on N (3−), 6.83 eV for N on Be (3−), 7.28 eV for Zn on N (3−), 5.51 eV for N on Zn (2−, spin 1/2), 2.92 eV for the Be vacancy (−, spin 1/2), 5.99 eV for Be on N (2−, spin 1/2), 6.03 eV for N on Ge (2−, spin 1/2), 6.07 eV for interstitial N (2−, spin 1/2), 6.28 eV for Zn on N (2−, spin 1/2), 6.38 eV for N on Be (2−, spin 1/2), 3.31 eV for the Zn vacancy (−, spin 1/2), 4.24 eV for Ge on N (−), 4.28 eV for interstitial N (−), 5.50 eV for Be on N (−), 5.84 eV for Zn on N (−), 6.82 eV for N on Ge (−), 6.87 eV for N on Zn (−) and 6.95 eV for N on Be (−). Where a defect costs more at a greater charge, by these energies it never takes that charge with the Fermi level in the gap. Zn on Ge (2−) has 4 N at 2.01 Å, where Ge had 4 N at 1.87 Å.", "HSE06 often falls short in a gap this wide. DD-RSH-CAM, a hybrid whose exact exchange follows the crystal's screening in r²SCAN, puts the band edges 4.4 eV apart, by our DFT code and without spin–orbit coupling. With its edges in place of HSE06's, the same defects would give a p-type limit of 1.81 eV and an n-type limit of 0.84 eV. In our tests on four oxides and nitrides, published n-type limits lay within about 0.2 eV of DD-RSH-CAM's, and three p-type ones between the two hybrids'.", "The N vacancy (3+), the N vacancy (2+), N on Ge (3+), N on Ge (2+), Zn on N (5+), Zn on N (4+), Be on N (5+), Be on N (4+), Ge on N (7+) and Ge on N (6+) are left out, since each doesn't hold that charge here, and takes electrons from the valence band or from distant atoms. The N vacancy (3−), the N vacancy (2−), N on Ge (7−), N on Ge (6−) and Ge on N (2−) are left out, since each doesn't hold that charge here, and gives electrons to the conduction band or to distant atoms. Whether a defect holds a charge was tested only in PBEsol or r²SCAN, so a state that is left out might be held with the Fermi level between r²SCAN's band edge and HSE06's. A hole or an electron in a wide orbital that is made of a band's own states is taken to move with that band's edge from r²SCAN to HSE06. The formation energies above include that change, which is 0.23 eV for interstitial Zn (+, spin 1/2), 0.23 eV for Ge on Be (+, spin 1/2) and 0.63 eV for the Zn vacancy (−, spin 1/2)."]}, "run_times": {"this_property": ["Our DFT code, r²SCAN single point (8 atoms, 128 k-points): 4 s on 4 vCPUs (AMD EPYC 9R45).", "Our DFT code, HSE06 single point (8 atoms, 128 k-points): 15 s on 16 vCPUs (AMD EPYC).", "Our DFT code, r²SCAN single point with band energies (8 atoms, 245 k-points, bands at 4 k-points): 8 s on 4 vCPUs (AMD EPYC).", "Our DFT code, r²SCAN DFPT Γ-point phonons, permittivity and Born charges with their ground state (8 atoms, 6×6×6 k-mesh, further k-points of its own for the field's response): 18 s on 16 vCPUs (AMD EPYC).", "pydefect, finite-size charge corrections, 231 runs: 2 to 3 s each on 4 vCPUs (AMD EPYC), summing to 8.1 min.", "Our DFT code, r²SCAN DFPT permittivity and Born charges with their ground state (8 atoms, 6×6×6 k-mesh, further k-points of its own for the field's response): 12 s on 16 vCPUs (AMD EPYC).", "Our DFT code, RPA@r²SCAN dielectric matrix at one q-point with its ground state (8 atoms, 9 k-points, 735 empty bands, 150 eV screening cutoff): 13 s on 4 vCPUs (AMD EPYC).", "Our DFT code, DD-RSH-CAM single point (8 atoms, 128 k-points): 19 s on 16 vCPUs (AMD EPYC).", "Its runs, timed or not, include those on the perfect crystal, and any on an element, but not those behind its hull of competing phases."]}}